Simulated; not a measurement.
{"formula": "CsAs3O8", "space_group": "C2/c", "property": "relaxed structure and formation energy", "method": {"name": "r²SCAN", "program": "dft", "known_error": "On oxides and halides in our tests, it missed measured formation enthalpies by 0.07 eV per atom and volumes by 1% on average. Its competing phases and elements may have used any of our builds. Put on one zero, their energies agreed within 0.13 meV per atom in nine of ten, but about one magnetic run in fifty ended in another state."}, "notes": ["A learned potential took the relaxation's first steps, and DFT finished it. No distortion of lower symmetry was looked for, except any that an order of spins or orbitals brings, so the crystal may be unstable against one.", "The hull is built from a list of measured and predicted phases of these elements, in the same method. Most of those were relaxed by a learned potential and then loosely by DFT, which in a few left the potential's cell as it was.", "A label such as As1 counts that element's sites, in the structure's order.", "The formation energy is relative to bcc Cs, black As (not its usual form) and O₂ molecules.", "Our list of phases has no other structure of this formula, so none was compared.", "The gap in r²SCAN is typically 20 to 30% too narrow, by our tests."], "structure": {"cell": {"a": 8.566, "b": 11.747, "c": 7.625, "beta": 112.7}, "sites": [["Cs", "4e", 0, 0.0763, 0.25], ["As", "4e", 0, 0.4311, 0.25], ["As", "8f", 0.1222, 0.3267, 0.9284], ["O", "8f", 0.1038, 0.3244, 0.68], ["O", "8f", 0.1131, 0.3417, 0.1707], ["O", "8f", 0.1403, 0.4896, 0.9272], ["O", "8f", 0.1504, 0.1734, 0.9702]], "relaxed_in": "r²SCAN", "before_relaxation": {"source": "a measured one from the Crystallography Open Database", "space_group": "C2/c", "cell": {"a": 8.515, "b": 11.69, "c": 7.595, "beta": 112.7}, "sites": [["Cs", "4e", 0, 0.0746, 0.25], ["As", "4e", 0, 0.431, 0.25], ["As", "8f", 0.1224, 0.327, 0.9286], ["O", "8f", 0.1038, 0.325, 0.6801], ["O", "8f", 0.1137, 0.3422, 0.1704], ["O", "8f", 0.1407, 0.4899, 0.9274], ["O", "8f", 0.1494, 0.1735, 0.9689]]}}, "values": {"formation_energy_eV_per_atom": -1.452, "energy_above_hull_meV_per_atom": 0, "cohesive_energy_eV_per_atom": 4.12, "band_gap_eV": 3.35, "gap_is_direct": true, "least_direct_gap_eV": 3.35, "density_g_per_cm3": 4.56, "volume_Å3_per_atom": 14.74, "magnetic_order": "none", "dimensions_of_bonding": 3, "is_polar": false, "nearest_neighbours_Å": {"As–O": 1.69, "Cs–O": 3.1}, "neighbours": {"Cs": "10 O at 3.10 to 3.43 Å [2 more O at 3.89 Å]", "As1": "4 O (2 at 1.69 and 2 at 1.70 Å) [AsO₄ tetrahedron, angles 103 to 114°]", "As2": "6 O at 1.79 to 1.92 Å [AsO₆ octahedron, angles 83 to 97°]", "O1": "2 As at 1.79 and 1.84 Å (97° apart) and 1 Cs at 3.43 Å", "O2": "2 As at 1.69 and 1.89 Å (131° apart) and 1 Cs at 3.39 Å", "O3": "2 As at 1.70 and 1.92 Å (121° apart) and 1 Cs at 3.28 Å", "O4": "2 As at 1.80 and 1.83 Å (97° apart) and 2 Cs at 3.10 and 3.38 Å"}, "lowest_mixture_of_other_formulas": [{"formula": "As2O5", "space_group": "P2_12_12_1", "share_of_atoms": 0.583, "formation_energy_eV_per_atom": -1.209, "structure_is_from": "the Materials Project"}, {"formula": "CsAsO3", "space_group": "P2_1/c", "share_of_atoms": 0.417, "formation_energy_eV_per_atom": -1.674, "structure_is_by_analogy": true}], "energy_above_that_mixture_meV_per_atom": -50}, "measured": ["Measured at an unlisted temperature: a = 8.515 Å, b = 11.690 Å, c = 7.595 Å and β = 112.70° (Schwendtner and Kolitsch, Acta Crystallographica B, 2007; COD 2102799). The relaxed volume is 1.5% larger. In the measured cell, the relaxed fractional coordinates put every atom within 0.02 Å of its measured place.", "Measured: volume 14.53 Å³/atom (293 K, diffraction)."], "notes_on_the_results": {"notes": ["Through its 4 O, As1 shares corners with 4 As (As–O–As 121 to 131°). Through its 6 O, As2 shares edges with 2 As, and corners with 2 As (As–O–As 121 to 131°). That count leaves out Cs.", "The relaxed crystal is itself among the listed phases, one from the Materials Project, and the Materials Project or the COD lists a sample in its space group.", "No moments survive from a start with parallel spins.", "The band gap is direct, at Γ."]}, "run_times": {"relaxation_and_ground_state": ["The learned potential PET-MAD, first guess at the structure, which DFT may not use (24 atoms): 15 s on 4 vCPUs (AMD EPYC).", "r²SCAN single point, 2 runs (24 atoms): 15 s (30 k-points, spin-polarised) and 20 s (5×5×5 k-mesh) on 4 vCPUs (Intel Xeon 6975P-C).", "r²SCAN relaxation (24 atoms, 30 k-points, 7 steps): 26 s on 4 vCPUs (Intel Xeon 6975P-C).", "r²SCAN single point with band energies (24 atoms, 30 k-points, bands at 74 k-points): 10 s on 16 vCPUs (AMD EPYC).", "r²SCAN single point with band energies (24 atoms, 30 k-points, bands at 5 k-points): 16 s on 4 vCPUs (Intel Xeon).", "Together these used 8.8 vCPU-minutes."]}}